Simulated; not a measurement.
{"formula": "Pd5TeSe12", "space_group": "C2/m", "property": "Bader charges", "method": {"name": "r²SCAN+rVV10, with Bader's analysis of the density", "program": "our DFT code", "known_error": "In our tests on over 100 crystals, our DFT code's and VASP's mean charges of an element differed by 0.01 e in the median, and by about 0.3 e at most, in perchlorates, where our DFT code's match a calculation with all the electrons."}, "notes": ["Sites are numbered by element in the order of the structure's list, and are given only where an element's atoms differ by 0.05 e or more.", "A Bader charge is not an oxidation state: in a salt it's usually smaller, and in an alloy it also counts how the atoms share the space.", "Our own script averages the atoms' charges, and gives any maximum of the density on a bond between two like atoms of a non-metal or metalloid to those atoms.", "Electrons between the atoms, as in an electride, count as an atom's unless the density has a maximum there.", "The values leave out spin–orbit coupling."], "caution": "The crystal's structure or ground state is in some doubt; see the notes after the results.", "values": {"mean_charges_e": {"Pd": 0.3, "Te": 0.89, "Se": -0.2}, "charges_of_unlike_sites_e": {"Se1": -0.24, "Se2": -0.17, "Se3": -0.15, "Se4": -0.24}, "mean_basin_volumes_Å3": {"Pd": 15.6, "Te": 21.0, "Se": 24.3}}, "structure": {"cell": {"a": 6.455, "b": 11.182, "c": 11.016, "beta": 101.13}, "sites": [["Pd", "2a", 0, 0, 0], ["Pd", "4g", 0, 0.3334, 0], ["Pd", "4h", 0, 0.1667, 0.5], ["Te", "2d", 0, 0.5, 0.5], ["Se", "4i", 0.1837, 0, 0.636], ["Se", "4i", 0.3741, 0, 0.1216], ["Se", "8j", 0.1276, 0.1663, 0.8801], ["Se", "8j", 0.2256, 0.3194, 0.6361]], "relaxed_in": "r²SCAN+rVV10", "starting_structure": "a calculated one from the Alexandria database"}, "ground_state": {"method": "r²SCAN+rVV10", "program": "our DFT code", "energy_above_hull_meV_per_atom": 31, "magnetic_order": "none"}, "notes_on_the_results": {"notes": ["The remaining notes are on the crystal's structure and ground state.", "The ground state's bands, in r²SCAN+rVV10, touch or overlap only slightly, and that functional can close a real gap."]}, "run_times": {"this_property": ["Our DFT code, r²SCAN+rVV10 single point with Bader charges (18 atoms, 320 k-points): 49 s on 16 vCPUs (Intel Xeon)."]}}